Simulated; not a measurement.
{"formula": "Y2RhGa", "space_group": "P2_1/m", "property": "plasma frequency and Fermi velocity", "method": {"name": "r²SCAN", "program": "The DFT code and BoltzTraP2 26.3.1", "known_error": "In our tests on 28 metals, its plasma frequencies missed the measured ones by 13% in the median and were mostly too high, most of all in the magnets Fe and FeSn, at 1.7 and 2.6 times the measured."}, "notes": ["BoltzTraP2 interpolated the bands from 2255 irreducible k-points. The sums over the Fermi surface are at 300 K, without spin–orbit coupling. The plasma frequency is Drude's, unscreened. All electrons are taken to have one mean free path λ, which isn't calculated. Correlations that make electrons heavier are left out."], "values": {"plasma_frequency_eV": 3.2, "rms_fermi_velocity_1e5_m_per_s": 3.19, "resistivity_times_mean_free_path_1e-16_ohm_m2": 16.8, "lowest_plasma_frequency_eV": 2.59, "highest_plasma_frequency_eV": 3.53, "resistivity_times_mean_free_path_along_best_axis_1e-16_ohm_m2": 14.3, "resistivity_times_mean_free_path_along_worst_axis_1e-16_ohm_m2": 24.8}, "structure": {"cell": {"a": 5.784, "b": 4.34, "c": 7.662, "beta": 110.59}, "sites": [["Y", "2e", 0.1823, 0.25, 0.4162], ["Y", "2e", 0.7246, 0.25, 0.9346], ["Rh", "2e", 0.1533, 0.25, 0.7867], ["Ga", "2e", 0.6281, 0.25, 0.2918]], "relaxed_in": "r²SCAN", "starting_structure": "a calculated one from the Alexandria database"}, "ground_state": {"method": "r²SCAN", "program": "dft", "energy_above_hull_meV_per_atom": 43, "magnetic_order": "none"}, "notes_on_the_results": {"notes": ["The plasma frequency is 3.53 eV along b, 3.41 at 7° from [101] and 2.59 at 10° from [10−1], with a root mean square of 3.20. On their own k-mesh, these sums have 0.87 states per eV and atom at the Fermi level.", "The resistivity times λ is 14.3 × 10⁻¹⁶ Ω m² along b, 14.5 at 10° from [101] and 24.8 at 7° from [10−1], with a harmonic mean of 16.8."]}, "run_times": {"this_property": ["r²SCAN single point with band energies, 8 runs (8 atoms, 240 k-points): from 11 s (bands at 126 k-points) to 24 s (bands at 1,128 k-points) on 16 vCPUs (AMD EPYC), summing to 2.3 min.", "BoltzTraP2, band interpolation and Boltzmann transport, 4 runs (8 atoms, 6 bands): from 3 s (126 irreducible k-points) to 29 s (2,255 irreducible k-points) on 4 vCPUs (AMD EPYC), summing to 42 s.", "Together these used 39 vCPU-minutes."]}}